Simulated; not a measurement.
{"formula": "KN2SO2F5", "space_group": "P2_1/m", "property": "electric field gradients and quadrupole couplings", "method": {"name": "r²SCAN+rVV10", "program": "dft", "known_error": "In our tests on 74 crystals, 83 quadrupole couplings of various elements lay typically 10% from the measured ones, and within 25% four times in five, though small ones can be far off."}, "notes": ["The gradients are for atoms at rest. Vzz is the tensor's principal value of largest size. A coupling is the size of eQVzz/h, for the isotope's tabulated quadrupole moment Q (Stone, IAEA, INDC(NDS)-0833, 2021). A site's number counts its element's sites in the structure's order.", "The remaining notes are on the crystal's structure and ground state.", "The gap in r²SCAN+rVV10 is typically 20 to 30% too narrow, by our tests."], "caution": "Some of these results are doubtful; see the notes after them.", "values": {"sites": {"K": {"Vzz_1e21_V_per_m2": 0.45, "asymmetry": 0.43, "isotope": "39K", "quadrupole_coupling_size_MHz": 0.653, "highest_NQR_line_MHz": 0.336}, "N1": {"Vzz_1e21_V_per_m2": 10.5, "asymmetry": 0.44, "Vzz_axis": "at 31° to its shortest bond (to N)", "isotope": "14N", "quadrupole_coupling_size_MHz": 5.19, "highest_NQR_line_MHz": 4.47}, "N2": {"Vzz_1e21_V_per_m2": 0.77, "asymmetry": 0.58, "Vzz_axis": "at 17° to its shortest bond (to O)", "isotope": "14N", "quadrupole_coupling_size_MHz": 0.38, "highest_NQR_line_MHz": 0.34}, "S": {"Vzz_1e21_V_per_m2": -7.92, "asymmetry": 0.05, "isotope": "33S", "quadrupole_coupling_size_MHz": 13.3, "highest_NQR_line_MHz": 6.65}, "O1": {"Vzz_1e21_V_per_m2": 22.1, "asymmetry": 0.69, "isotope": "17O", "quadrupole_coupling_size_MHz": 13.7, "highest_NQR_line_MHz": 3.8}, "O2": {"Vzz_1e21_V_per_m2": 21.9, "asymmetry": 0.84, "isotope": "17O", "quadrupole_coupling_size_MHz": 13.6, "highest_NQR_line_MHz": 3.68}, "F1": {"Vzz_1e21_V_per_m2": 29.3, "asymmetry": 0.01}, "F2": {"Vzz_1e21_V_per_m2": 27.3, "asymmetry": 0.03}, "F3": {"Vzz_1e21_V_per_m2": 26.9, "asymmetry": 0.03}}}, "structure": {"cell": {"a": 5.091, "b": 5.287, "c": 10.544, "beta": 101.68}, "sites": [["K", "2e", 0.0386, 0.25, 0.1545], ["N", "2e", 0.297, 0.25, 0.8305], ["N", "2e", 0.515, 0.25, 0.9227], ["S", "2e", 0.3283, 0.25, 0.6729], ["O", "2e", 0.4705, 0.25, 0.0352], ["O", "2e", 0.7504, 0.25, 0.9053], ["F", "2e", 0.3313, 0.25, 0.5224], ["F", "4f", 0.0993, 0.0368, 0.643], ["F", "4f", 0.4471, 0.5318, 0.3118]], "relaxed_in": "r²SCAN+rVV10", "starting_structure": "a measured one from the Crystallography Open Database"}, "ground_state": {"method": "r²SCAN+rVV10", "program": "dft", "energy_above_hull_meV_per_atom": 296, "magnetic_order": "none"}, "notes_on_the_results": {"notes": ["By Löwdin's projections, N1's p orbital along the axis of Vzz holds 0.99 electrons, and the two across it 1.48 each on average; N2's p orbital along the axis of Vzz holds 0.98 electrons, and the two across it 1.11 each on average. These counts move charge from anions to cations, so they compare only between sites with like neighbours, and to about 0.03 electron. In our tests such counts followed large changes of a gradient, but not always those of about 10%.", "Where the asymmetry is near 1, Vzz's sign and axis say little."]}, "run_times": {"this_property": ["r²SCAN+rVV10 single point with electric field gradients (22 atoms, 144 k-points): 10 s on 16 vCPUs (AMD EPYC).", "r²SCAN+rVV10 single point (22 atoms, 144 k-points): 12 s on 16 vCPUs (AMD EPYC).", "Together these used 5.9 vCPU-minutes."]}}